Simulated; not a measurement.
{"formula": "C16H18N4O2", "space_group": "P-1", "property": "spin–orbit splittings at the band edges", "method": {"name": "r²SCAN with spin–orbit coupling", "program": "dft", "known_error": "In our tests on 11 semiconductors with no atom heavier than tellurium, r²SCAN's split-off energies were typically 5% under the measured ones (in Carrier and Wei, arXiv:cond-mat/0403409), while its gaps are usually too narrow, and its spin splittings have had only one test against measurement (Sakano et al., arXiv:1205.3005)."}, "notes": ["The bands, and so the gap, were made self-consistent with spin–orbit coupling, with no atom moved.", "The crystal has an inversion, which with time reversal keeps every level twofold, so no band's spins are split.", "Coordinates of k are in the reciprocal axes of the conventional cell.", "The remaining notes are on the crystal's structure and ground state.", "In a crystal of molecules, the gap in r²SCAN+rVV10 was typically 35 to 45% narrower than by G₀W₀ in our tests."], "structure": {"cell": {"a": 5.197, "b": 7.025, "c": 9.593, "alpha": 82.39, "beta": 76.97, "gamma": 82.19}, "sites": [["C", "2i", 0.0242, 0.2769, 0.3081], ["C", "2i", 0.0234, 0.7588, 0.4021], ["C", "2i", 0.0549, 0.7793, 0.2416], ["C", "2i", 0.203, 0.6511, 0.5985], ["C", "2i", 0.2152, 0.171, 0.5131], ["C", "2i", 0.2371, 0.1851, 0.3656], ["C", "2i", 0.3798, 0.7739, 0.0129], ["C", "2i", 0.3981, 0.5709, 0.9687], ["H", "2i", 0.0329, 0.2934, 0.1932], ["H", "2i", 0.2022, 0.5184, 0.0024], ["H", "2i", 0.2345, 0.8725, 0.9646], ["H", "2i", 0.3711, 0.5718, 0.6381], ["H", "2i", 0.3764, 0.1081, 0.5644], ["H", "2i", 0.4172, 0.1259, 0.2961], ["H", "2i", 0.4552, 0.7557, 0.2232], ["H", "2i", 0.4497, 0.5788, 0.8512], ["H", "2i", 0.4275, 0.1697, 0.0225], ["O", "2i", 0.1405, 0.1996, 0.815], ["N", "2i", 0.2304, 0.672, 0.4558], ["N", "2i", 0.3069, 0.7755, 0.1679]], "relaxed_in": "r²SCAN+rVV10", "starting_structure": "a measured one from the Crystallography Open Database"}, "values": {"r²SCAN_gap_without_the_coupling_eV": 3.56, "r²SCAN_gap_with_the_coupling_eV": 3.56, "valence_top_at": "zone-boundary point k = (0, 0.5, 0)", "conduction_bottom_at": "zone-boundary point k = (0, 0.5, 0)", "valence_spin_splitting_meV": 0, "valence_spin_splitting_coefficient_α_eV_Å": 0, "conduction_spin_splitting_meV": 0, "conduction_spin_splitting_coefficient_α_eV_Å": 0}, "ground_state": {"method": "r²SCAN+rVV10", "program": "dft", "energy_above_hull_meV_per_atom": 162, "magnetic_order": "none"}, "notes_on_the_results": {"notes": ["Without the coupling, neither edge is a threefold level that lies clear of the other bands, so no split-off energy is given.", "The remaining notes are on the crystal's structure and ground state.", "Its volume ends 8% smaller than in the measured structure from which it began. The calculation leaves out thermal and zero-point expansion."]}, "run_times": {"this_property": ["r²SCAN single point, 2 runs (40 atoms): 6 s (32 k-points) and 15 s (126 k-points) on 16 vCPUs (AMD EPYC).", "r²SCAN single point with band energies, 2 runs (40 atoms, 32 k-points): 5 s (bands at 7 k-points) and 15 s (bands at 116 k-points) on 16 vCPUs (AMD EPYC).", "r²SCAN+SOC single point with band energies (40 atoms, 32 k-points, with a search for the band edges over many further k-points): 18 s on 16 vCPUs (AMD EPYC).", "Together these used 16 vCPU-minutes."]}}